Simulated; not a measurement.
{"formula": "Y3Ga5O12", "space_group": "Ia-3d", "property": "relaxed structure and ground state", "method": {"name": "optB86b-vdW", "program": "VASP 6.6.1", "in_general": "The crystal is relaxed with density functional theory in VASP, a plane-wave PAW code, using optB86b-vdW, a nonlocal van der Waals functional, with spin. DFT starts from a learned potential's guess (PET-MAD or PET-OMat) where that lies near the starting structure, and from the starting structure too where the guess goes far. A few collinear magnetic orders are tried wherever a moment survives, and the relaxation keeps the starting symmetry unless such an order lowers it. All this is at 0 K, for perfectly ordered crystals, without zero-point energy, spin–orbit coupling or a Hubbard U. VASP gives the energies, forces and stresses, and our own optimiser moves the atoms and the cell, with the stress corrected for the finite cutoff."}, "values": {"volume_Å3_per_atom": 11.73, "density_g_per_cm3": 5.72, "formation_energy_eV_per_atom": -2.724, "band_gap_eV": 3.49, "least_direct_gap_eV": 3.49, "magnetic_order": "none"}, "structure": {"cell": {"a": 12.334}, "sites": [["Y", "24c", 0.125, 0, 0.25], ["Ga", "16a", 0, 0, 0], ["Ga", "24d", 0.375, 0, 0.25], ["O", "96h", 0.027, 0.0565, 0.6502]], "relaxed_in": "optB86b-vdW", "starting_structure": "a measured one from the Crystallography Open Database", "before_relaxation": {"space_group": "Ia-3d", "cell": {"a": 12.273}, "sites": [["Y", "24c", 0.125, 0, 0.25], ["Ga", "16a", 0, 0, 0], ["Ga", "24d", 0.375, 0, 0.25], ["O", "96h", 0.0274, 0.0546, 0.6493]]}}, "measured": ["Measured at an unlisted temperature: a = 12.273 Å (Nakatsuka et al., Acta Crystallographica B, 1995; COD 2101373). The relaxed volume is 1.5% larger. In the measured cell, the relaxed fractional coordinates put every atom within 0.03 Å of its measured place."], "notes_on_the_results": {"notes": ["Relaxed Y₃Ga₅O₁₂: space group Ia-3d, 80 atoms in the primitive cell, 11.73 Å³ per atom, 5.72 g/cm³", "Neighbours: Y has 8 O (4 at 2.35 and 4 at 2.43 Å). Ga1 has 6 O at 2.01 Å [GaO₆ octahedron, angles 84 to 96°]. Ga2 has 4 O at 1.86 Å [GaO₄ tetrahedron, angles 99 to 115°]. O has 2 Ga at 1.86 and 2.01 Å (126° apart) and 2 Y at 2.35 and 2.43 Å. The shortest Y–Ga distance is 3.08 Å, Ga–Ga 3.45 Å and Y–Y 3.78 Å.", "Formation energy: −2.724 eV per atom, from hcp Y (space group P6_3/mmc), α-Ga (space group Cmce) and O₂ molecules.", "Magnetism: no moments survive from a start with parallel spins.", "Band gap (optB86b-vdW): 3.49 eV, direct, at Γ."]}, "run_times": {"this_calculation": ["The learned potential PET-MAD, first guess at the structure, which DFT may not use (80 atoms): 13 s on 4 vCPUs (AMD EPYC).", "VASP, optB86b-vdW single point, 2 runs (80 atoms): 20 min (3×3×3 k-mesh) and 44 min (2×2×2 k-mesh, spin-polarised, light settings) on 32 vCPUs.", "The learned potential PET-OMat, finite-difference Hessian to precondition DFT's relaxation (80 atoms): 13 s on 4 vCPUs (Intel Xeon).", "VASP, optB86b-vdW relaxation (80 atoms, 2×2×2 k-mesh, 5 steps): 34 min on 32 vCPUs (Intel Xeon).", "VASP, optB86b-vdW single point with band energies (80 atoms, 3×3×3 k-mesh, bands at 10 k-points): 64 min on 32 vCPUs (AMD EPYC).", "Together these used 86 vCPU-hours."]}}